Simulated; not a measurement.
{"formula": "C16H12ClNO2S", "space_group": "Cc", "property": "Bader charges", "method": {"name": "r²SCAN+rVV10, with Bader's analysis of the density", "program": "our DFT code", "known_error": "In our tests on over 100 crystals, our DFT code's and VASP's mean charges of an element differed by 0.01 e in the median, and by about 0.3 e at most, in perchlorates, where our DFT code's match a calculation with all the electrons."}, "notes": ["Sites are numbered by element in the order of the structure's list, and are given only where an element's atoms differ by 0.05 e or more.", "A Bader charge is not an oxidation state: in a salt it's usually smaller, and in an alloy it also counts how the atoms share the space.", "Our own script averages the atoms' charges, and gives any maximum of the density on a bond between two like atoms of a non-metal or metalloid to those atoms."], "caution": "The crystal's structure or ground state is in some doubt; see the notes after the results.", "values": {"mean_charges_e": {"C": 0.15, "H": 0.11, "O": -1.17, "N": -1.29, "S": 0.2, "Cl": -0.23}, "charges_of_unlike_sites_e": {"C1": -0.01, "C2": -0.03, "C3": -0.04, "C4": 1.01, "C5": 1.01, "C6": 0.57, "C7": 0.06, "C8": 0.38, "C9": 0.05, "C10": -0.23, "C11": -0.01, "C12": -0.01, "C13": -0.29, "C14": -0.04, "C15": -0.03, "C16": -0.03, "H1": 0.11, "H2": 0.5, "H3": 0.06, "H4": 0.05, "H5": 0.07, "H6": 0.03, "H7": 0.07, "H8": 0.06, "H9": 0.06, "H10": 0.1, "H11": 0.08, "H12": 0.08}, "mean_basin_volumes_Å3": {"C": 9.9, "H": 6.1, "O": 18.1, "N": 12.8, "S": 27.4, "Cl": 28.5}}, "structure": {"cell": {"a": 23.927, "b": 4.102, "c": 13.991, "beta": 89.79}, "sites": [["C", "4a", 0, 0.0142, 0], ["C", "4a", 0.005, 0.2313, 0.6564], ["C", "4a", 0.0295, 0.1648, 0.5676], ["C", "4a", 0.0352, 0.425, 0.7273], ["C", "4a", 0.0866, 0.2821, 0.5441], ["C", "4a", 0.0927, 0.4434, 0.2017], ["C", "4a", 0.1156, 0.4758, 0.6141], ["C", "4a", 0.1661, 0.0946, 0.2833], ["C", "4a", 0.2124, 0.3217, 0.3201], ["C", "4a", 0.2643, 0.144, 0.3462], ["C", "4a", 0.2801, 0.0375, 0.4349], ["C", "4a", 0.3327, 0.1205, 0.9353], ["C", "4a", 0.357, 0.133, 0.8466], ["C", "4a", 0.4221, 0.4409, 0.6095], ["C", "4a", 0.4465, 0.3744, 0.5209], ["C", "4a", 0.4513, 0.3811, 0.1772], ["H", "4a", 0.0193, 0.0671, 0.9316], ["H", "4a", 0.0893, 0.2647, 0.3328], ["H", "4a", 0.1585, 0.0932, 0.8368], ["H", "4a", 0.1786, -0.0214, 0.2166], ["H", "4a", 0.1967, 0.4437, 0.3841], ["H", "4a", 0.2213, 0.4936, 0.7661], ["H", "4a", 0.2546, 0.0791, 0.4978], ["H", "4a", 0.3522, 0.2198, 0.9986], ["H", "4a", 0.3801, 0.355, 0.6252], ["H", "4a", 0.3971, 0.2331, 0.8266], ["H", "4a", 0.4237, 0.2352, 0.468], ["H", "4a", 0.4331, 0.3237, 0.2463], ["O", "4a", 0.0158, 0.4878, 0.8062], ["O", "4a", 0.108, 0.2126, 0.4664], ["N", "4a", 0.113, 0.2601, 0.2719], ["S", "4a", 0.3149, 0.0468, 0.2627], ["Cl", "4a", 0.182, 0.402, 0.0793]], "relaxed_in": "r²SCAN+rVV10", "starting_structure": "a measured one from the Crystallography Open Database"}, "ground_state": {"method": "r²SCAN+rVV10", "program": "our DFT code", "energy_above_hull_meV_per_atom": 259, "magnetic_order": "none"}, "notes_on_the_results": {"notes": ["The basins leave out 2% of the cell, where the density is under 0.001 electrons per bohr³.", "The remaining notes are on the crystal's structure and ground state.", "In our tests on crystals of molecules, so narrow a gap in r²SCAN+rVV10 was typically 25 to 40% narrower than HSE06's, which may itself be too narrow."]}, "run_times": {"this_property": ["Our DFT code, r²SCAN+rVV10 single point with Bader charges (66 atoms, 81 k-points): 58 s on 16 vCPUs (Intel Xeon)."]}}